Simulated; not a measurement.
{"formula": "Sr2GdCu2RuO8", "space_group": "P4/mbm", "property": "relaxed structure and formation energy", "method": {"name": "r²SCAN", "program": "dft", "known_error": "On oxides and halides in our tests, it missed measured formation enthalpies by 0.07 eV per atom and volumes by 1% on average. Its competing phases and elements may have used one too. Put on one zero, their energies agreed within 0.13 meV per atom in nine of ten, but about one magnetic run in fifty ended in another state."}, "notes": ["A learned potential took the relaxation's first steps, and DFT finished it. No distortion of lower symmetry was looked for, except any that an order of spins or orbitals brings, so the crystal may be unstable against one.", "The hull is built from a list of measured and predicted phases of these elements, in the same method. Most of those were relaxed by a learned potential and then loosely by DFT, which in a few left the potential's cell as it was.", "In our tests the cohesive energies of 22 transition metals missed by 0.4 eV per atom on average, and a compound carries its elements' errors in proportion.", "The states at the Fermi level are averaged over about 0.1 eV.", "A label such as O1 counts that element's sites, in the structure's order.", "r²SCAN binds monovalent Cu in oxides too weakly against divalent Cu and the metal, by about 0.1 eV for each Cu atom in our test against measurement. So it makes Cu₂O unstable against CuO and Cu, though the real one is stable.", "Without a U, r²SCAN can turn an insulating oxide or halide with moments into a metal.", "The calculation leaves out spin–orbit coupling, which is strong on Ru, and can change or remove the moments, and with them the order and any gap.", "r²SCAN can give a metal moments that are too large, or that the real one lacks, and can choose the wrong order."], "caution": "Some of these results are doubtful; see the notes after them.", "structure": {"cell": {"a": 5.413, "c": 11.578}, "sites": [["Sr", "4f", 0, 0.5, 0.1917], ["Gd", "2c", 0, 0.5, 0.5], ["Cu", "4e", 0, 0, 0.3577], ["Ru", "2a", 0, 0, 0], ["O", "4e", 0, 0, 0.1667], ["O", "4g", 0.1848, 0.6848, 0], ["O", "8k", 0.2506, 0.7506, 0.3719]], "relaxed_in": "r²SCAN", "before_relaxation": {"source": "a calculated one from the Materials Project", "space_group": "P4/mbm", "cell": {"a": 5.472, "c": 11.741}, "sites": [["Sr", "4f", 0, 0.5, 0.1899], ["Gd", "2c", 0, 0.5, 0.5], ["Cu", "4e", 0, 0, 0.357], ["Ru", "2a", 0, 0, 0], ["O", "4e", 0, 0, 0.1672], ["O", "4g", 0.183, 0.683, 0], ["O", "8k", 0.2505, 0.7505, 0.3732]]}}, "values": {"formation_energy_eV_per_atom": -2.131, "energy_above_hull_meV_per_atom": 6, "cohesive_energy_eV_per_atom": 5.3, "band_gap_eV": 0.0, "states_at_fermi_level_per_eV_per_atom": 0.09, "unenhanced_sommerfeld_coefficient_mJ_per_K2_per_mol_of_atoms": 0.2, "density_g_per_cm3": 6.74, "volume_Å3_per_atom": 12.11, "magnetic_order": "ferrimagnetic", "kind_of_order_is_decided_in_this_method": false, "net_moment_μB_per_formula_unit": 2.88, "dimensions_of_bonding": 3, "is_polar": false, "nearest_neighbours_Å": {"Cu–O": 1.92, "Ru–O": 1.93, "Gd–O": 2.42, "Sr–O": 2.63}, "neighbours": {"Sr": "10 O (2 at 2.63, 4 at 2.72 and 4 at 2.83 Å) [2 more O at 3.28 Å]", "Gd": "8 O at 2.42 Å [GdO₈ cube]", "Cu": "5 O (4 at 1.92 and 1 at 2.21 Å) [CuO₅ square pyramid]", "Ru": "6 O (2 at 1.93 and 4 at 1.98 Å) [RuO₆ octahedron]", "O1": "1 Ru at 1.93 Å, 1 Cu at 2.21 Å (Ru–O–Cu 180°) and 4 Sr at 2.72 Å", "O2": "2 Ru at 1.98 Å (151° apart) and 2 Sr at 2.63 Å", "O3": "2 Cu at 1.92 Å (170° apart), 2 Gd at 2.42 Å and 2 Sr at 2.83 Å"}, "shortest_distances_of_other_pairs_Å": {"Gd–Cu": 3.17, "Cu–Cu": 3.3, "Sr–Cu": 3.32, "Sr–Ru": 3.5, "Sr–Gd": 3.57, "Sr–Sr": 3.83, "Gd–Gd": 3.83, "Ru–Ru": 3.83}, "lowest_mixture_of_other_formulas": [{"formula": "Sr2GdRuO6", "space_group": "P2_1/c", "share_of_atoms": 0.714, "formation_energy_eV_per_atom": -2.684, "structure_is_from": "the Materials Project"}, {"formula": "CuO", "space_group": "C2/c", "share_of_atoms": 0.286, "formation_energy_eV_per_atom": -0.771, "structure_is_from": "the Materials Project"}], "energy_above_that_mixture_meV_per_atom": 6}, "measured": ["The measured magnetic order of its Ru atoms is antiferromagnetic, with canted moments, by neutron diffraction and magnetisation, at low temperature (quoted by Boris et al., arXiv:cond-mat/0012510, 2000).", "The measured Néel temperature of its Ru atoms is 133 K, by magnetisation, on a polycrystal (Boris et al., arXiv:cond-mat/0012510, 2000).", "The measured superconducting critical temperature is 45 K, at the onset, with zero resistivity below 32 K, by electrical resistivity, on a polycrystal (Boris et al., arXiv:cond-mat/0012510, 2000).", "A real order can be non-collinear, or repeat over a longer distance than any of the few arrangements that are calculated."], "notes_on_the_results": {"notes": ["Through its 10 O, Sr shares faces with 4 Sr, 1 Gd and 4 Cu, edges with 1 Sr and 4 Ru, and corners with 4 Sr and 4 Gd. Through its 8 O, Gd shares faces with 2 Sr, edges with 4 Gd and 8 Cu, and corners with 8 Sr. Through its 5 O, Cu shares faces with 4 Sr, edges with 4 Gd, and corners with 4 Cu (Cu–O–Cu 170°) and 1 Ru. Through its 6 O, Ru shares edges with 8 Sr, and corners with 2 Cu and 4 Ru (Ru–O–Ru 151°).", "The formation energy is relative to fcc Sr (ferromagnetic in r²SCAN, unlike the real metal; the moments lower that metal by about 8 meV per Sr atom), ferromagnetic hcp Gd, fcc Cu, hcp Ru and O₂ molecules.", "Learned potentials relaxed some other structures of this formula and put them higher, and DFT didn't calculate them, so one may still be lower. The nearest is in space group P4/mmm, and is estimated to lie about 20 meV per atom higher.", "The relaxed crystal is itself among the listed phases, one from the Materials Project, and the Materials Project or the COD lists a sample in its space group.", "The magnetic order is undecided, since the lowest states are too close to rank with confidence."]}, "run_times": {"relaxation_and_ground_state": ["The learned potential PET-OMat, first guess at the structure, which DFT may not use (28 atoms): 9 s on 4 vCPUs (AMD EPYC).", "r²SCAN single point (28 atoms, 32 k-points, spin-polarised): 30 s on 4 vCPUs (AMD EPYC).", "r²SCAN single point, 42 runs (spin-polarised): from 14 s (28 atoms, 72 k-points, light settings) to 3.0 min (28 atoms, 392 k-points) on 16 vCPUs (AMD EPYC), summing to 32 min.", "r²SCAN relaxation, 6 runs (spin-polarised): from 36 s to 2.8 min (both of those: 28 atoms, 128 k-points, 6 steps) on 16 vCPUs (AMD EPYC), summing to 9.8 min.", "r²SCAN single point, 17 runs (28 atoms, 72 k-points, spin-polarised, light settings): 80 s to 5.3 min each on 16 vCPUs (AMD EPYC), summing to 41 min.", "r²SCAN single point with band energies, 2 runs (28 atoms, 392 k-points, spin-polarised): 2.2 min (bands at 9 k-points) and 3.1 min (bands at 111 k-points) on 16 vCPUs (AMD EPYC).", "Together these used 23 vCPU-hours."]}}